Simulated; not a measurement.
{"formula": "LaCeNiSe4", "space_group": "P2_1/m", "property": "orbital make-up of the electronic states", "method": {"name": "r²SCAN, with Löwdin's projections of the states", "program": "our DFT code", "known_error": "In our tests on 61 crystals, our DFT code and VASP agreed within 0.05 eV on a centre and 1 point on a share nine times in ten, but another choice of orbitals often changes a share by 10 to 60% of itself, and typically moves a centre by 0.1 eV, or by 0.3 for an early metal's d and 0.7 for a metal's p."}, "notes": ["Our DFT code projects the states on free atoms' orbitals, made orthogonal by Löwdin's method, and our own script averages over energy, so counts and shares are approximate.", "A shell's centre is the mean energy of the middle 80% of its filled states, over all its element's atoms, and its marks are the means around their 10% and 90% points. Its count includes its share of the bonds, so a formally empty shell has one too.", "Energies are from the Fermi level, and states are counted down to −12 eV, or −17 for La 5d, Ce 5d and Se 4p. A shell may have gaps between its marks, so its centre is a mean and needn't be a level. Weight in a distant band can pull a mark far out, and the centre too.", "Densities of states are of both spins, and are converged to about 5%, except beside narrow peaks and in dips. Those at the Fermi level are averaged over about 0.1 eV, so beside a steep edge they take in its tail.", "The rest of the states lies in shells that aren't named, such as most elements' outer s, or in no orbital, as between the atoms. Most metals' empty p shells aren't projected on, so their neighbours' counts and shares take in part of that weight.", "The d shells of La and Ce are wide enough to take in part of the neighbours' states, so their weight in the filled states and at the Fermi level can be too high.", "The f shell of La is empty in the free atom, so its count is mixed in from other states, and its weight in the filled states and at the Fermi level depends much on the projection.", "These states are calculated without spin–orbit coupling, which would split Ce 4f and Se 4p.", "The remaining notes are on the crystal's structure and ground state.", "r²SCAN leaves the 4f electron of trivalent Ce at the Fermi level, which can make an insulator a metal. A partly filled 4f shell has several states in r²SCAN, and a calculation can end in one that is up to 0.1 eV per atom above the lowest.", "Without a U, r²SCAN can turn an insulating sulfide or selenide with moments into a metal, as r²SCAN did GaV₄S₈ in our tests, though most such metals had no gap in HSE06 either.", "r²SCAN can give a metal moments that are too large, or that the real one lacks, and can choose the wrong order."], "structure": {"cell": {"a": 6.989, "b": 6.01, "c": 8.449, "beta": 106.97}, "sites": [["La", "2e", 0.2315, 0.25, 0.431], ["Ce", "2e", 0.2404, 0.25, 0.9375], ["Ni", "2e", 0.7515, 0.25, 0.8198], ["Se", "2e", 0.9171, 0.25, 0.1019], ["Se", "2e", 0.9233, 0.25, 0.6148], ["Se", "4f", 0.4924, 0.5049, 0.7478]], "relaxed_in": "r²SCAN", "starting_structure": "a calculated one from the Alexandria database"}, "values": {"filled_shells": {"La 5d": {"electrons_per_atom": 1.8, "centre_eV": null, "lower_mark_eV": null, "upper_mark_eV": -1.2}, "La 4f": {"electrons_per_atom": 0.2, "centre_eV": -2.02, "lower_mark_eV": -3.9, "upper_mark_eV": -0.5}, "Ce 5d": {"electrons_per_atom": 1.9, "centre_eV": null, "lower_mark_eV": null, "upper_mark_eV": -1.0}, "Ce 4f": {"electrons_per_atom": 1.2, "centre_eV": -0.46, "lower_mark_eV": -2.2, "upper_mark_eV": -0.1}, "Ni 3d": {"electrons_per_atom": 8.8, "centre_eV": -1.91, "lower_mark_eV": -3.8, "upper_mark_eV": -0.6}, "Se 4p": {"electrons_per_atom": 4.5, "centre_eV": -3.3, "lower_mark_eV": -5.0, "upper_mark_eV": -1.3}}, "states_at_the_fermi_level_per_eV_per_atom": 0.47, "mean_states_per_eV_per_atom_in_ranges_from_the_fermi_level": {"−1.5 to 0 eV": 0.81, "−0.3 to 0 eV": 0.56, "0 to 0.3 eV": 0.24, "0 to 1.5 eV": 0.85}, "shares_at_the_fermi_level_percent": {"Ni 3d": 39, "Ce 4f": 27, "Se 4p": 20, "Ce 5d": 6, "La 5d": 3, "La 4f": 1, "the rest": 4}, "states_at_the_fermi_level_per_eV_per_atom_of_its_element": {"La 5d": 0.11, "La 4f": 0.044, "Ce 5d": 0.2, "Ce 4f": 0.88, "Ni 3d": 1.27, "Se 4p": 0.16}}, "ground_state": {"method": "r²SCAN", "program": "our DFT code", "energy_above_hull_meV_per_atom": 71, "magnetic_order": "antiferromagnetic"}, "notes_on_the_results": {"notes": ["Part of La 5d lies far down, among the s bands, which pull its lower mark down to −11.6 eV, and can pull its centre too, which comes out at −3.98 eV, so neither is given as a value.", "Part of Ce 5d lies far down, among the s bands, which pull its lower mark down to −11.3 eV, and can pull its centre too, which comes out at −3.76 eV, so neither is given as a value.", "Within 1.5 eV of the Fermi level the density of states, per eV and atom and averaged over about 0.1 eV, is highest (3.34) at the upper end of that range. Within 1.5 eV of the Fermi level it is lowest (0.13) at +0.25 eV."]}, "run_times": {"this_property": ["Our DFT code, r²SCAN single point with density of states, 2 runs (28 atoms, 440-point k-mesh for the density of states, spin-polarised): 14 min (90 k-points) and 20 min (288 k-points) on 16 vCPUs (Intel Xeon)."]}}